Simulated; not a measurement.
{"formula": "FeCoAs", "space_group": "P-62m", "property": "surface energy and work function", "of": {"face": "(0 0 0 1)", "terminations": ["Co3As2, with Fe3As at 1.79 Å beneath it as cut", "Fe3As, with Co3As2 at 1.80 Å beneath it as cut"]}, "method": {"name": "r²SCAN on a slab", "program": "dft", "known_error": "In our r²SCAN tests on four faces of Fe and Ni, work functions were 0.25 to 1.0 eV too low, and Fe's mean surface energy matched measurement; other magnets' are untested."}, "notes": ["The slab was started in the crystal's magnetic order, and no other was tried at the face.", "The surface stress is rough: in our test on one face of a metal, it went from 0.8 to 1.9 N/m with the mesh and the thickness.", "The moments are sizes, for each element's outermost atoms, however deep those lie. Each is within a sphere whose radius is about 0.4 of its atom's shortest bond, so a change in that bond at the face changes the value by that alone.", "The cut breaks 28.8 Fe–Co (2.72 to 2.79 Å), 19.2 Fe–As (2.56 Å) and 9.6 Co–As (2.35 Å) bonds per nm², for the two new faces together.", "The slab's two sides differ, so its energy and stress are their means, and any pair of numbers is in the order of the terminations.", "The slab is bare and stoichiometric. A learned potential (PET-OMat) chose its cut and starting positions, from which r²SCAN relaxed it, with its middle held. A reconstruction may have been missed, and no other thickness was tried.", "The remaining notes are on the crystal's structure and ground state.", "r²SCAN puts the magnetic metals Cr, Fe and Co too low in energy beside many of their compounds, so one that has been made can seem unstable, most of all where that element is among its competing phases.", "r²SCAN can give a metal moments that are too large, or that the real one lacks, and can choose the wrong order."], "structure": {"cell": {"a": 6.006, "c": 3.59}, "sites": [["Fe", "3f", 0.4054, 0, 0], ["Co", "3g", 0.7468, 0, 0.5], ["As", "1a", 0, 0, 0], ["As", "2d", "1/3", "2/3", 0.5]], "relaxed_in": "r²SCAN", "starting_structure": "a calculated one from the Open Quantum Materials Database", "slab": {"atoms": 36, "thickness_A": 14.4, "surface_cell": {"a": 6.01, "b": 6.01, "gamma": 120.0}}}, "values": {"mean_surface_energy_J_per_m2": 1.5, "work_function_eV": [5.01, 4.36], "mean_tensile_surface_stress_averaged_over_directions_N_per_m": 0.8, "outer_atoms_move_out_from_slab_middle_A": [{"Co": -0.24, "As": 0.39}, {"Fe": -0.19, "As": 0.47}], "moment_within_spheres_of_topmost_atoms_μB": [{"Fe": 3.02}, {"Fe": 3.11}], "their_moment_within_spheres_in_the_crystal_μB": [{"Fe": 2.81}, {"Fe": 2.81}]}, "ground_state": {"method": "r²SCAN", "program": "dft", "energy_above_hull_meV_per_atom": 201, "magnetic_order": "antiferromagnetic"}, "run_times": {"this_property": ["The learned potential PET-OMat, first guess at the structure, which DFT may not use (18 atoms): 7 s on 4 vCPUs (Intel Xeon).", "The learned potential PET-OMat, screening and relaxations of candidate slabs, 3 runs (at most 96 atoms): from 60 s (1 face) to 3.2 min (6 faces) on 16 vCPUs, summing to 5.4 min.", "r²SCAN relaxation in a fixed cell, 3 runs (spin-polarised, cell with vacuum): from 1.8 min (36 atoms, 36 k-points, 7 steps) to 21 min (90 atoms, 16 k-points, 12 steps) on 16 vCPUs (AMD EPYC), summing to 27 min.", "r²SCAN single point, 6 runs (spin-polarised): from 43 s (18 atoms, 810 k-points) to 6.6 min (90 atoms, 36 k-points, cell with vacuum) on 16 vCPUs (AMD EPYC), summing to 18 min.", "Together these used 14 vCPU-hours.", "These runs were for 3 cuts of its faces together."]}}